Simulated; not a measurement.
{"formula": "BiCu2S3", "space_group": "Fdd2", "property": "plasma frequency and Fermi velocity", "method": {"name": "r²SCAN", "program": "The DFT code and BoltzTraP2 26.3.1", "known_error": "In our tests on 28 metals, its plasma frequencies missed the measured ones by 13% in the median and were mostly too high, most of all in the magnets Fe and FeSn, at 1.7 and 2.6 times the measured."}, "notes": ["BoltzTraP2 interpolated the bands from 207 irreducible k-points. The sums over the Fermi surface are at 300 K, without spin–orbit coupling. The plasma frequency is Drude's, unscreened. All electrons are taken to have one mean free path λ, which isn't calculated. Correlations that make electrons heavier are left out."], "values": {"plasma_frequency_eV": 1.75, "rms_fermi_velocity_1e5_m_per_s": 1.93, "resistivity_times_mean_free_path_1e-16_ohm_m2": 34.7, "lowest_plasma_frequency_eV": 1.25, "highest_plasma_frequency_eV": 2.1, "resistivity_times_mean_free_path_along_best_axis_1e-16_ohm_m2": 26.3, "resistivity_times_mean_free_path_along_worst_axis_1e-16_ohm_m2": 54.5}, "structure": {"cell": {"a": 7.439, "b": 25.914, "c": 10.384}, "sites": [["Bi", "16b", 0.0302, 0.1762, 0], ["Cu", "8a", 0, 0, 0.4637], ["Cu", "8a", 0, 0, 0.9767], ["Cu", "16b", 0.002, 0.3411, 0.9723], ["S", "16b", 0.0064, 0.2707, 0.1041], ["S", "16b", 0.0015, 0.4278, 0.6017], ["S", "16b", 0.0269, 0.0796, 0.5689]], "relaxed_in": "r²SCAN", "starting_structure": "a calculated one from the Alexandria database"}, "ground_state": {"method": "r²SCAN", "program": "dft", "energy_above_hull_meV_per_atom": 62, "magnetic_order": "none"}, "notes_on_the_results": {"notes": ["The plasma frequency is 2.10 eV along a, 1.78 along c and 1.25 along b, with a root mean square of 1.75. On their own k-mesh, these sums have 0.65 states per eV and atom at the Fermi level.", "The resistivity times λ is 26.3 × 10⁻¹⁶ Ω m² along a, 33.2 along c and 54.5 along b, with a harmonic mean of 34.7."]}, "run_times": {"this_property": ["r²SCAN single point with band energies, 5 runs (24 atoms, 96 k-points): from 32 s (bands at 40 k-points) to 3.2 min (bands at 320 k-points) on 16 vCPUs (AMD EPYC), summing to 8.9 min.", "BoltzTraP2, band interpolation and Boltzmann transport, 3 runs (24 atoms, 8 bands): from 3 s (40 irreducible k-points) to 3 s (207 irreducible k-points) on 4 vCPUs (AMD EPYC), summing to 9 s.", "Together these used 2.4 vCPU-hours."]}}